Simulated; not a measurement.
{"formula": "Pd2ZnAl4", "space_group": "P4/mmm", "property": "Bader charges", "method": {"name": "r²SCAN, with Bader's analysis of the density", "program": "our DFT code", "known_error": "In our tests on over 100 crystals, our DFT code's and VASP's mean charges of an element differed by 0.01 e in the median, and by about 0.3 e at most, in perchlorates, where our DFT code's match a calculation with all the electrons."}, "notes": ["Sites are numbered by element in the order of the structure's list, and are given only where an element's atoms differ by 0.05 e or more.", "A Bader charge is not an oxidation state: in a salt it's usually smaller, and in an alloy it also counts how the atoms share the space.", "Our own script averages the atoms' charges, and gives any maximum of the density on a bond between two like atoms of a non-metal or metalloid to those atoms.", "Electrons between the atoms, as in an electride, count as an atom's unless the density has a maximum there."], "values": {"mean_charges_e": {"Pd": -3.05, "Zn": -0.23, "Al": 1.58}, "charges_of_unlike_sites_e": {"Pd1": -3.53, "Pd2": -2.56}, "mean_basin_volumes_Å3": {"Pd": 29.7, "Zn": 14.7, "Al": 8.6}}, "structure": {"cell": {"a": 4.119, "c": 6.406}, "sites": [["Pd", "1a", 0, 0, 0], ["Pd", "1d", 0.5, 0.5, 0.5], ["Zn", "1b", 0, 0, 0.5], ["Al", "4i", 0, 0.5, 0.2303]], "relaxed_in": "r²SCAN", "starting_structure": "a calculated one from the Alexandria database"}, "ground_state": {"method": "r²SCAN", "program": "our DFT code", "energy_above_hull_meV_per_atom": 60, "magnetic_order": "none"}, "run_times": {"this_property": ["Our DFT code, r²SCAN single point with Bader charges (7 atoms, 810 k-points): 18 s on 4 vCPUs (AMD EPYC)."]}}